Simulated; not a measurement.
{"formula": "Mg4AgAu", "space_group": "C2/m", "property": "optical response and colour of a metal", "method": {"name": "r²SCAN", "program": "dft", "known_error": "In our tests on 21 metals, its reflectance near 633 nm missed the measured one by 4 percentage points in the median, but by 19 to 28 in copper, TiN and AuAl₂, and in an earlier test by 38 in VN."}, "notes": ["The spectrum is that of independent particles, without local fields or spin–orbit coupling. The free electrons' damping isn't calculated, but taken as 0.1 eV. The transitions between bands are smeared by 0.1 eV, and their lifetimes, which would smooth peaks and dips, are left out.", "A reflectance is a flat surface's at normal incidence, and the colour is that of its mirror reflection in daylight. They and ε are means over polarisations. The film is free-standing and has that mean ε, and the sunlight is AM1.5G. The sphere is far smaller than the wavelength, and a value for a range is a mean over photon energy.", "The lowest plasmon is taken as the first energy at which ε₁ rises through zero with an ε₂ under 2, or under 5 if that zero is sharp. The strongest peak of energy loss can lie far higher. Over 8 eV ε₁ often grazes zero, so the plasmon can be many eV wide, and another zero could have counted. Its energy hasn't been tested against measurement."], "structure": {"cell": {"a": 10.298, "b": 3.474, "c": 6.728, "beta": 109}, "sites": [["Mg", "4i", 0.3456, 0, 0.1776], ["Mg", "4i", 0.3485, 0, 0.6693], ["Ag", "2a", 0, 0, 0], ["Au", "2c", 0, 0, 0.5]], "relaxed_in": "r²SCAN", "starting_structure": "a calculated one from the Alexandria database"}, "values": {"unscreened_plasma_energy_of_free_electrons_eV": 7.0, "least_unscreened_plasma_energy_over_polarisations_eV": 6.08, "polarisation_of_plasmon_and_onset": "in the direction in which the crystal conducts best", "lowest_plasmon_eV": 9.76, "interband_onset_eV": null, "reflectance_percent": {"450 nm": 79, "550 nm": 77, "633 nm": 76, "650 nm": 76}, "permittivity_at_633_nm": {"ε1": -21, "ε2": 23}, "interband_ε2": {"0.5 eV": 67, "0.75 eV": 47, "1 eV": 28, "1.25 eV": 23, "1.5 eV": 29, "2 eV": 21, "3 eV": 5.9, "5 eV": 1.7}, "plasmonic_quality_−ε1/ε2_at_633_nm": 0.94, "colour_CIELAB": {"L*": 90, "a*": 0, "b*": -2, "C*": 2}, "sunlight_absorbed_by_an_opaque_piece_percent": 22, "daylight_through_a_10_nm_film_percent": 18, "width_of_hyperbolic_range_eV": 0.0, "absorption_of_a_small_sphere_in_water_um2_per_um3": {"400 to 700 nm": 10, "700 to 1350 nm": 3.3}, "mean_interband_ε2_from_800_to_2500_nm": 36}, "ground_state": {"method": "r²SCAN", "program": "dft", "energy_above_hull_meV_per_atom": 62, "magnetic_order": "none"}, "notes_on_the_results": {"notes": ["The free electrons' plasma energy is 7.00 eV (7.5 along c, 7.3 along b and 6.1 perpendicular to the bc plane). The plasmon is given for light polarised in the direction in which the crystal conducts best. With the transitions between bands, the lowest plasmon lies at 9.76 eV, where that polarisation's ε₁ rises through zero and ε₂, with the free electrons' part, is 1.2.", "Up to 8 eV, the mean ε₂ of the transitions between bands has a local peak of 30 at 1.6 eV. For light polarised in the direction in which the crystal conducts best, the ε₂ of the transitions between bands is already over 1 at 0.3 eV, the lowest energy that is looked at, so no onset is given. A clear window, in which it stays under 1 just above the plasmon, is looked for only where the plasmon lies under 5 eV.", "At 633 nm, depending on the polarisation, the reflectance runs from 73 to 80%, a contrast of 6 points by the unrounded values.", "Between 0.5 and 5 eV, a small sphere of it in water absorbs with its most prominent peak at 4.80 eV, where its cross-section for each volume is 313 μm² per μm³ and ε is −3.5 + 1.3i for the polarisation that absorbs most. The sphere's plasmon needs ε₁ near −3.5 and a small ε₂."]}, "run_times": {"this_property": ["r²SCAN single point with independent-particle optics (6 atoms, 540 k-points, 270-point k-mesh for the optics, 74 bands, k·p interpolation between the k-points): 59 s on 4 vCPUs (AMD EPYC)."]}}